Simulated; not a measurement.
{"material": "Mo₀.₇₅W₀.₂₅S₂ on ZrSSe", "family": "stacked monolayers of transition-metal dichalcogenides", "design": {"first": "ZrSSe", "second": "Mo0.75W0.25S2"}, "what": "The band offsets of one monolayer on another. The barrier for an electron is the second sheet's conduction edge less the first's, and for a hole the first's valence edge less the second's. Where a sheet's two faces are of different elements, the one named last faces the other sheet. A polar sheet's free structure may be given either way up. No sheet's stability was tested. Structures are Cartesian, in Å.", "method": "Each free sheet is relaxed in r²SCAN+rVV10 within its structure type, after a rough relaxation in PBEsol. Its band edges against the vacuum are HSE06's, with r²SCAN's shift by spin–orbit coupling. A slightly strained common cell, relaxed in r²SCAN+rVV10, adds the dipole that joining makes. It stands for a twisted or incommensurate stack, on which the spacing and binding depend. The sheets' mixing of states and screening of each other are left out, as are excitons, and an alloy is one ordered cell. All is in VASP, without spin polarisation.", "check_against_measurements": {"summary": "Five measured barriers for electrons, all between dichalcogenides of Mo, W or Pt, were missed by 0.07 eV on average, and the difference between two that share a sheet by 0.13 eV, against 0.29 for predicting no change. Three are differences of excitons' energies that neglect their binding, so are probably too small (Baranowski 2017, Catanzaro 2023, Zhao 2024), one is converted from a valence offset (Li 2021, with Goryca 2019's gaps), and the only one from tunnelling spectra was missed by 0.26 eV (Zhang 2025). No polar sheet, no sheet of Zr, Hf or Pd, and no gap or binding energy was checked.", "properties": {"barrier for electrons": {"bar": "missed, with only five measured junctions and four independent changes, where it asks for six of each (their error in a change was 0.13 eV, against 0.29 for predicting none)", "least_change_taken_as_resolved": "0.3 eV"}}, "failed": {"barrier for holes": "an error in a change of 1.12 eV, against a bar of 0.35 and 1.07 for predicting no change, mostly through three doubtful measurements among nine"}}, "caution": "Some of these results are doubtful; see the notes after them.", "first": {"name": "ZrSSe", "formula": "ZrSeS", "structure_type": "octahedra, like CdI₂", "edges_against_the_facing_vacuum_eV": {"r2SCAN": {"valence": -6.253, "conduction": -5.174}, "HSE06": {"valence": -6.505, "conduction": -5.016}, "HSE06_with_spin_orbit_shift": {"valence": -6.389, "conduction": -5.012}}, "edges_in_this_cell's_zone": ["Γ", "M"], "gap_eV": 1.376, "least_direct_gap_eV": 1.981, "vacuum_rise_from_far_to_facing_side_eV": 0.084, "before_relaxing": {"symbols": ["S", "Zr", "Se"], "cell": [[3.6751, 0.0, 0.0], [-1.83755, 3.18273, 0.0], [0.0, 0.0, 17.151943]], "positions": [[-0.0, 2.12182, 7.0], [0.0, 0.0, 8.450097], [1.83755, 1.06091, 10.151943]]}, "relaxed": {"symbols": ["S", "Zr", "Se"], "cell": [[3.73564, 0.0, 0.0], [-1.86782, 3.235159, 0.0], [0.0, 0.0, 17.006284]], "positions": [[-0.0, 2.156773, 7.0], [-0.0, 0.0, 8.38677], [1.86782, 1.078386, 10.006284]]}}, "second": {"name": "Mo0.75W0.25S2", "formula": "Mo3WS8", "structure_type": "trigonal prisms, with the metals ordered in a 2×2 cell", "edges_against_the_facing_vacuum_eV": {"r2SCAN": {"valence": -6.063, "conduction": -4.268}, "HSE06": {"valence": -6.303, "conduction": -4.122}, "HSE06_with_spin_orbit_shift": {"valence": -6.196, "conduction": -4.132}}, "edges_in_this_cell's_zone": ["K", "K"], "gap_eV": 2.064, "least_direct_gap_eV": 2.064, "vacuum_rise_from_far_to_facing_side_eV": 0.0, "before_relaxing": {"symbols": ["S", "Mo", "S", "S", "Mo", "S", "S", "Mo", "S", "S", "W", "S"], "cell": [[6.3142, 0.0, 0.0], [-3.1571, 5.468258, 0.0], [0.0, 0.0, 17.153204]], "positions": [[-0.0, 1.822753, 7.0], [0.0, 0.0, 8.576602], [-0.0, 1.822753, 10.153204], [-1.57855, 4.556881, 7.0], [-1.57855, 2.734129, 8.576602], [-1.57855, 4.556881, 10.153204], [3.1571, 1.822753, 7.0], [3.1571, 0.0, 8.576602], [3.1571, 1.822753, 10.153204], [1.57855, 4.556881, 7.0], [1.57855, 2.734129, 8.576602], [1.57855, 4.556881, 10.153204]]}, "relaxed": {"symbols": ["S", "Mo", "S", "S", "Mo", "S", "S", "Mo", "S", "S", "W", "S"], "cell": [[6.349669, 0.0, 0.0], [-3.174834, 5.498974, 0.0], [0.0, 0.0, 17.115936]], "positions": [[0.002438, 1.834399, 7.001207], [-3.170105, 5.496244, 8.557968], [0.002438, 1.834399, 10.114729], [-1.587417, 4.582479, 7.0], [-1.587417, 2.754948, 8.557968], [-1.587417, 4.582479, 10.115936], [3.172396, 1.834399, 7.001207], [-0.00473, 5.496244, 8.557968], [3.172396, 1.834399, 10.114729], [1.587417, 4.579663, 7.001207], [1.587417, 2.749487, 8.557968], [1.587417, 4.579663, 10.114729]]}}, "alignment": "type II, with electrons in ZrSSe and holes in Mo₀.₇₅W₀.₂₅S₂, 1.23 eV apart", "barriers_from_first_into_second_eV": {"electron": 0.839, "hole": -0.151}, "stack": {"principal_strains": [[-0.0282, -0.0282], [0.0308, 0.0308]], "spacing_A": 3.368, "rigid_binding_meV_per_A2": 15.86, "rise_of_second_sheet_by_the_dipole_eV": -0.042, "before_relaxing": {"symbols": ["S", "Zr", "Se", "S", "Zr", "Se", "S", "Zr", "Se", "S", "Zr", "Se", "S", "Zr", "Se", "S", "Zr", "Se", "S", "Zr", "Se", "S", "Zr", "Se", "S", "Zr", "Se", "S", "Zr", "Se", "S", "Zr", "Se", "S", "Zr", "Se", "S", "Zr", "Se", "S", "Mo", "S", "S", "Mo", "S", "S", "Mo", "S", "S", "W", "S", "S", "Mo", "S", "S", "Mo", "S", "S", "Mo", "S", "S", "W", "S", "S", "Mo", "S", "S", "Mo", "S", "S", "Mo", "S", "S", "W", "S", "S", "Mo", "S", "S", "Mo", "S", "S", "Mo", "S", "S", "W", "S"], "cell": [[13.089848, 0.0, 0.0], [-6.544923, 11.336141, 0.0], [0.0, 0.0, 23.46122]], "positions": [[-1.510366, 9.010779, 7.0], [-3.020734, 10.46413, 8.38677], [-3.52419, 8.429439, 10.006284], [2.013823, 8.138768, 7.0], [0.503456, 9.59212, 8.38677], [0.0, 7.557428, 10.006284], [5.538013, 7.266757, 7.0], [4.027646, 8.720109, 8.38677], [3.52419, 6.685417, 10.006284], [9.062203, 6.394746, 7.0], [7.551836, 7.848098, 8.38677], [7.048379, 5.813406, 10.006284], [-0.503455, 5.522735, 7.0], [-2.013822, 6.976087, 8.38677], [-2.517278, 4.941395, 10.006284], [3.020735, 4.650724, 7.0], [1.510367, 6.104076, 8.38677], [1.006911, 4.069384, 10.006284], [6.544924, 3.778714, 7.0], [5.034557, 5.232065, 8.38677], [4.531101, 3.197373, 10.006284], [10.069114, 2.906703, 7.0], [8.558747, 4.360054, 8.38677], [8.055291, 2.325363, 10.006284], [0.503456, 2.034692, 7.0], [-1.006911, 3.488043, 8.38677], [11.57948, 1.453352, 10.006284], [4.027646, 1.162681, 7.0], [2.517279, 2.616033, 8.38677], [2.013822, 0.581341, 10.006284], [7.551835, 0.29067, 7.0], [6.041468, 1.744022, 8.38677], [-1.006911, 11.045471, 10.006284], [4.531102, 10.7548, 7.0], [9.565658, 0.872011, 8.38677], [2.517279, 10.17346, 10.006284], [-5.034556, 9.88279, 7.0], [0.0, 0.0, 8.38677], [6.041468, 9.301449, 10.006284], [-1.326231, 4.890491, 16.460013], [3.577588, 5.835256, 14.903252], [-1.326231, 4.890491, 13.346491], [1.946232, 4.893392, 16.46122], [0.314875, 5.835256, 14.903252], [1.946232, 4.893392, 13.345284], [10.129899, 2.060808, 16.460013], [1.946232, 3.009665, 14.903252], [10.129899, 2.060808, 13.346491], [0.307487, 2.060808, 16.460013], [-1.326231, 3.004036, 14.903252], [0.307487, 2.060808, 13.346491], [5.218693, 4.890491, 16.460013], [10.122512, 5.835256, 14.903252], [5.218693, 4.890491, 13.346491], [8.491156, 4.893392, 16.46122], [6.859799, 5.835256, 14.903252], [8.491156, 4.893392, 13.345284], [3.584975, 2.060808, 16.460013], [8.491156, 3.009665, 14.903252], [3.584975, 2.060808, 13.346491], [6.852411, 2.060808, 16.460013], [5.218693, 3.004036, 14.903252], [6.852411, 2.060808, 13.346491], [-4.598692, 10.558561, 16.460013], [0.305126, 11.503327, 14.903252], [-4.598692, 10.558561, 13.346491], [-1.32623, 10.561463, 16.46122], [-2.957587, 11.503327, 14.903252], [-1.32623, 10.561463, 13.345284], [6.857438, 7.728879, 16.460013], [-1.326229, 8.677736, 14.903252], [6.857438, 7.728879, 13.346491], [-2.964974, 7.728879, 16.460013], [-4.598692, 8.672106, 14.903252], [-2.964974, 7.728879, 13.346491], [1.946232, 10.558561, 16.460013], [6.85005, 11.503327, 14.903252], [1.946232, 10.558561, 13.346491], [5.218694, 10.561463, 16.46122], [3.587337, 11.503327, 14.903252], [5.218694, 10.561463, 13.345284], [0.312514, 7.728879, 16.460013], [5.218694, 8.677736, 14.903252], [0.312514, 7.728879, 13.346491], [3.579949, 7.728879, 16.460013], [1.946232, 8.672106, 14.903252], [3.579949, 7.728879, 13.346491]]}, "relaxed": {"symbols": ["S", "Zr", "Se", "S", "Zr", "Se", "S", "Zr", "Se", "S", "Zr", "Se", "S", "Zr", "Se", "S", "Zr", "Se", "S", "Zr", "Se", "S", "Zr", "Se", "S", "Zr", "Se", "S", "Zr", "Se", "S", "Zr", "Se", "S", "Zr", "Se", "S", "Zr", "Se", "S", "Mo", "S", "S", "Mo", "S", "S", "Mo", "S", "S", "W", "S", "S", "Mo", "S", "S", "Mo", "S", "S", "Mo", "S", "S", "W", "S", "S", "Mo", "S", "S", "Mo", "S", "S", "Mo", "S", "S", "W", "S", "S", "Mo", "S", "S", "Mo", "S", "S", "Mo", "S", "S", "W", "S"], "cell": [[13.089848, 0.0, 0.0], [-6.544923, 11.336141, 0.0], [0.0, 0.0, 23.523132]], "positions": [[-1.512158, 9.010019, 7.000273], [-3.021929, 10.463593, 8.436255], [-3.528093, 8.434239, 10.093973], [2.013261, 8.139767, 7.000195], [0.502462, 9.591947, 8.435292], [-0.003717, 7.555986, 10.087138], [5.538662, 7.266097, 7.0], [4.028383, 8.720845, 8.435663], [3.523743, 6.680006, 10.095304], [9.062043, 6.396261, 7.00105], [7.551199, 7.847716, 8.436119], [7.047129, 5.813831, 10.101058], [-0.502712, 5.521441, 7.000295], [-2.013473, 6.974689, 8.435622], [-2.522065, 4.941822, 10.097357], [3.018421, 4.649978, 7.001103], [1.510996, 6.104766, 8.436014], [1.003536, 4.067192, 10.099104], [6.544919, 3.778996, 7.000383], [5.034986, 5.231215, 8.434959], [4.532966, 3.198639, 10.099888], [10.068631, 2.906275, 7.00027], [8.557196, 4.360434, 8.435121], [8.05918, 2.326737, 10.097901], [0.502787, 2.03445, 7.000224], [-1.006383, 3.487904, 8.437507], [11.580761, 1.452427, 10.101219], [4.027376, 1.164939, 7.000327], [2.517225, 2.616097, 8.437553], [2.01438, 0.58513, 10.099568], [7.553679, 0.28997, 7.001258], [6.041547, 1.745862, 8.435156], [-1.003771, 11.050281, 10.089415], [4.532679, 10.754899, 7.000357], [9.565819, 0.873484, 8.437016], [2.521656, 10.170114, 10.091221], [-5.035023, 9.884232, 7.00016], [-0.000109, 0.000195, 8.437049], [6.042131, 9.300051, 10.099946], [-1.325855, 4.885695, 16.517709], [3.577291, 5.835812, 14.990776], [-1.321105, 4.887559, 13.465036], [1.947715, 4.893935, 16.520204], [0.319107, 5.833653, 14.993064], [1.951132, 4.897284, 13.461596], [10.131817, 2.062615, 16.516932], [1.946402, 3.011859, 14.988368], [10.129618, 2.064297, 13.461264], [0.305346, 2.06088, 16.515023], [-1.325596, 3.002592, 14.988679], [0.305697, 2.062587, 13.458429], [5.218984, 4.886887, 16.516625], [-2.968053, 5.831969, 14.99117], [5.21885, 4.888664, 13.460386], [8.491671, 4.894091, 16.519375], [6.862355, 5.834042, 14.988944], [8.492299, 4.892391, 13.457901], [3.586067, 2.0624, 16.517222], [8.490197, 3.011646, 14.989614], [3.586414, 2.060258, 13.462083], [6.849586, 2.06212, 16.517229], [5.217003, 3.004074, 14.990033], [6.844532, 2.061841, 13.464325], [-4.599552, 10.554717, 16.517085], [6.846157, 0.166912, 14.994546], [-4.599115, 10.549857, 13.462735], [-1.326387, 10.562632, 16.523132], [3.587649, 0.165402, 14.991402], [-1.328219, 10.557262, 13.470796], [6.859218, 7.730086, 16.517035], [-1.326282, 8.678321, 14.996201], [6.861165, 7.729423, 13.460727], [-2.967653, 7.728272, 16.518611], [-4.598454, 8.669436, 14.990943], [-2.964217, 7.725424, 13.468808], [1.946484, 10.556011, 16.519928], [0.303178, 0.166201, 14.98782], [1.941432, 10.558331, 13.472491], [5.219801, 10.563161, 16.519297], [10.133991, 0.167824, 14.990512], [5.216415, 10.563742, 13.458766], [0.314853, 7.729836, 16.521346], [5.219895, 8.681382, 14.99001], [0.318448, 7.731597, 13.475416], [3.578894, 7.729635, 16.518138], [1.947354, 8.672912, 14.995923], [3.577367, 7.736612, 13.466942]]}}, "notes_on_the_results": {"warnings": ["One barrier is too near zero for this method to settle the type of alignment."]}, "run_times": ["r²SCAN+rVV10 relaxation of a free sheet in VASP, on 9×9 k-points (3 atoms): 398 s on 16 vCPUs (AMD EPYC).", "r²SCAN and HSE06 bands of a free sheet in VASP, on 12×12 k-points (3 atoms): 125 s on 16 vCPUs (Intel Xeon).", "r²SCAN bands of a free sheet with spin–orbit coupling in VASP, on 24×24 k-points (3 atoms): 272 s on 16 vCPUs (AMD EPYC).", "r²SCAN+rVV10 relaxation of a free sheet in VASP, on 5×5 k-points (12 atoms): 1,232 s on 16 vCPUs (AMD EPYC).", "r²SCAN and HSE06 bands of a free sheet in VASP, on 6×6 k-points (12 atoms): 206 s on 60 vCPUs (Intel Xeon).", "r²SCAN bands of a free sheet with spin–orbit coupling in VASP, on 6×6 k-points (12 atoms): 203 s on 60 vCPUs (Intel Xeon).", "r²SCAN+rVV10 search for the stack's spacing in VASP, on 2×2 k-points (87 atoms): 1,339 s on 60 vCPUs (Intel Xeon).", "r²SCAN+rVV10 relaxation of the stack in VASP, on 2×2 k-points (87 atoms): 1,197 s on 60 vCPUs (Intel Xeon).", "r²SCAN+rVV10 energy and dipole of the stack in VASP, on 2×2 k-points (87 atoms): 669 s on 60 vCPUs (AMD EPYC).", "r²SCAN+rVV10 energy and dipole of the stack's lower sheet in VASP, on 2×2 k-points (39 atoms): 323 s on 60 vCPUs (Intel Xeon).", "r²SCAN+rVV10 energy and dipole of the stack's upper sheet in VASP, on 2×2 k-points (48 atoms): 338 s on 60 vCPUs (Intel Xeon)."]}